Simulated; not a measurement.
{"formula": "Y2PtCuGa4", "space_group": "Amm2", "property": "orbital make-up of the electronic states", "method": {"name": "r²SCAN, with Löwdin's projections of the states", "program": "our DFT code", "known_error": "In our tests on 61 crystals, our DFT code and VASP agreed within 0.05 eV on a centre and 1 point on a share nine times in ten, but another choice of orbitals often changes a share by 10 to 60% of itself, and typically moves a centre by 0.1 eV, or by 0.3 for an early metal's d and 0.7 for a metal's p."}, "notes": ["Our DFT code projects the states on free atoms' orbitals, made orthogonal by Löwdin's method, and our own script averages over energy, so counts and shares are approximate.", "A shell's centre is the mean energy of the middle 80% of its filled states, over all its element's atoms, and its marks are the means around their 10% and 90% points. Its count includes its share of the bonds, so a formally empty shell has one too.", "Energies are from the Fermi level, and states are counted down to −12 eV, or −17 for Y 4d, Ga 4s and Ga 4p. A shell may have gaps between its marks, so its centre is a mean and needn't be a level. Weight in a distant band can pull a mark far out, and the centre too.", "Densities of states are of both spins, and are converged to about 5%, except beside narrow peaks and in dips. Those at the Fermi level are averaged over about 0.1 eV, so beside a steep edge they take in its tail.", "The rest of the states lies in shells that aren't named, such as most elements' outer s, or in no orbital, as between the atoms. Most metals' empty p shells aren't projected on, so their neighbours' counts and shares take in part of that weight.", "The d shell of Y is wide enough to take in part of the neighbours' states, so its weight in the filled states and at the Fermi level can be too high.", "These states are calculated without spin–orbit coupling, which would split Pt 5d."], "structure": {"cell": {"a": 6.565, "b": 4.321, "c": 10.099}, "sites": [["Y", "2a", 0, 0, 0], ["Y", "2b", 0.5, 0, 0.1701], ["Pt", "2a", 0, 0, 0.2883], ["Cu", "2b", 0.5, 0, 0.8815], ["Ga", "4c", 0.2005, 0, 0.7161], ["Ga", "4c", 0.3074, 0, 0.4565]], "relaxed_in": "r²SCAN", "starting_structure": "a calculated one from the Open Quantum Materials Database"}, "values": {"filled_shells": {"Y 4d": {"electrons_per_atom": 2.2, "centre_eV": -2.74, "lower_mark_eV": -7.2, "upper_mark_eV": -0.4}, "Pt 5d": {"electrons_per_atom": 8.9, "centre_eV": -3.92, "lower_mark_eV": -5.4, "upper_mark_eV": -2.3}, "Cu 3d": {"electrons_per_atom": 9.6, "centre_eV": -3.56, "lower_mark_eV": -4.2, "upper_mark_eV": -2.8}, "Ga 4s": {"electrons_per_atom": 1.1, "centre_eV": -6.93, "lower_mark_eV": -9.4, "upper_mark_eV": -2.3}, "Ga 4p": {"electrons_per_atom": 2.3, "centre_eV": -3.23, "lower_mark_eV": -7.4, "upper_mark_eV": -0.8}}, "states_at_the_fermi_level_per_eV_per_atom": 0.27, "mean_states_per_eV_per_atom_in_ranges_from_the_fermi_level": {"−1.5 to 0 eV": 0.45, "−0.3 to 0 eV": 0.26, "0 to 0.3 eV": 0.29, "0 to 1.5 eV": 0.35}, "shares_at_the_fermi_level_percent": {"Y 4d": 47, "Ga 4p": 33, "Pt 5d": 6, "Ga 4s": 4, "Cu 3d": 4, "the rest": 6}, "states_at_the_fermi_level_per_eV_per_atom_of_its_element": {"Y 4d": 0.5, "Pt 5d": 0.13, "Cu 3d": 0.084, "Ga 4s": 0.023, "Ga 4p": 0.17}}, "ground_state": {"method": "r²SCAN", "program": "our DFT code", "energy_above_hull_meV_per_atom": 17, "magnetic_order": "none"}, "notes_on_the_results": {"notes": ["Within 1.5 eV of the Fermi level the density of states, per eV and atom and averaged over about 0.1 eV, is highest (0.61) at the lower end of that range. Within 1.5 eV of the Fermi level it is lowest (0.22) at +0.85 eV."]}, "run_times": {"this_property": ["Our DFT code, r²SCAN single point with density of states (8 atoms, 486 k-points, 2,890-point k-mesh for the density of states): 53 s on 16 vCPUs (AMD EPYC)."]}}